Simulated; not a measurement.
{"formula": "FeRu4Zn2Ge", "space_group": "P4/mmm", "property": "band gap", "method": {"name": "HSE06, without phonons or spin–orbit coupling", "program": "dft", "known_error": "In our tests HSE06 closed several narrow gaps, of up to 0.3 eV, and an optical one of 0.75 eV. A zero can also be false where the real crystal has a lower symmetry."}, "notes": ["The remaining notes are on the crystal's structure and ground state.", "r²SCAN puts the magnetic metals Cr, Fe and Co too low in energy beside many of their compounds, so one that has been made can seem unstable, most of all where that element is among its competing phases.", "r²SCAN can give a metal moments that are too large, or that the real one lacks, and can choose the wrong order."], "structure": {"cell": {"a": 4.203, "c": 5.962}, "sites": [["Fe", "1a", 0, 0, 0], ["Ru", "4i", 0, 0.5, 0.2514], ["Zn", "1b", 0, 0, 0.5], ["Zn", "1c", 0.5, 0.5, 0], ["Ge", "1d", 0.5, 0.5, 0.5]], "relaxed_in": "r²SCAN", "starting_structure": "a calculated one from the Open Quantum Materials Database"}, "values": {"band_gap_eV": 0.0}, "ground_state": {"method": "r²SCAN", "program": "dft", "energy_above_hull_meV_per_atom": 101, "band_gap_eV": 0.0, "magnetic_order": "antiferromagnetic"}, "run_times": {"this_property": ["HSE06 single point with band energies (16 atoms, 105 k-points, bands at 12 k-points, spin-polarised): 35 min on 16 vCPUs (AMD EPYC).", "HSE06 single point (16 atoms, 105 k-points, spin-polarised): 23 min on 16 vCPUs (AMD EPYC).", "Together these used 16 vCPU-hours."]}}